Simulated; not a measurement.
{"formula": "K3Ag2MnCl8", "space_group": "P-3m1", "property": "magnetocrystalline anisotropy and orbital moments", "method": {"name": "r²SCAN with spin–orbit coupling, by second variation with a local stand-in for r²SCAN's exchange–correlation kernel in the spins' response", "program": "dft", "known_error": "On 20 ferromagnetic metals in our tests, given their measured structures and orders, it had the measured easy direction for 15 and the anisotropy constant within a factor of two for 10, but another order can reverse its sign."}, "notes": ["These values belong to the calculated collinear order, which may well not be the real one, and another order would have others.", "The finest k-mesh has 1,152 points, with 205 empty bands and a smearing of 0.1 eV.", "The remaining notes are on the crystal's structure and ground state.", "r²SCAN+U+rVV10 can choose the wrong magnetic order, or give one to a crystal that really has none."], "caution": "The crystal's structure or ground state is in some doubt; see the notes after the results.", "values": {"anisotropy_constant_MJ_per_m3": null}, "structure": {"cell": {"a": 6.835, "c": 9.365}, "sites": [["K", "1a", 0, 0, 0], ["K", "2d", "1/3", "2/3", 0.393], ["Ag", "2d", "1/3", "2/3", 0.8264], ["Mn", "1b", 0, 0, 0.5], ["Cl", "2d", "1/3", "2/3", 0.0799], ["Cl", "6i", 0.1627, 0.8373, 0.6565]], "relaxed_in": "r²SCAN+U+rVV10 (U = 1.7 eV on Mn)", "starting_structure": "a calculated one from the Alexandria database"}, "ground_state": {"method": "r²SCAN+U+rVV10", "program": "dft", "energy_above_hull_meV_per_atom": 92, "magnetic_order": "ferromagnetic", "kind_of_order_is_decided_in_this_method": false}, "notes_on_the_results": {"notes": ["None of the figures below is given as a value, since it is an oxide or a halide that comes out as a metal, which is often false and then spoils the anisotropy.", "Spin–orbit coupling is added to the collinear state by second variation. In r²SCAN the spin moments within atomic spheres are Ag −0.07, Mn 3.94 μB. This calculation leaves out the U, so its moments and gap differ from the ground state's. The net spin moment gives μ₀M = 0.12 T.", "The spins come out lying in the plane at right angles to c. Along c they cost 0.0371 meV per magnetic atom more, so K = −0.0157 MJ/m³, to within about 0.0023 from the k-points and their smearing.", "Orbital moments within atomic spheres, in second variation, with the spins along c and then along a, and positive where parallel to the atom's spin: Ag 0.014 and 0.017; Mn −0.005 and −0.007 μB.", "The remaining notes are on the crystal's structure and ground state.", "The magnetic order is undecided, since the lowest states are too close to rank with confidence.", "The Mn ions lie on a symmetry axis and, by a rough count from the net moment, may have their d level partly filled, and no run started from a Jahn–Teller distortion that alternates from ion to ion. So r²SCAN+U+rVV10 could have missed a gap that needs such a distortion, or an order of the orbitals or charges.", "The ground state's Fermi level lies about 0.3 eV below a gap of about 3.0 eV, with 1 hole between them for every 14 atoms.", "The crystal comes out as a metal with its U, which suits insulators: a U favours moments, and an order of charges or orbitals that would open a gap can be missed."]}, "run_times": {"this_property": ["r²SCAN single point with force-theorem magnetic anisotropy, 2 runs (14 atoms, 144 k-points, spin-polarised): 76 s and 4.5 min (1,152-point k-mesh for the non-self-consistent bands) on 16 vCPUs (Intel Xeon).", "pymatgen, Ewald sums of magnetic dipoles: 2 s on 4 vCPUs (AMD EPYC).", "Together these used 93 vCPU-minutes."]}}